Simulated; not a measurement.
{"formula": "CsDyZnTe3", "space_group": "Cmcm", "property": "relaxed structure and ground state", "method": {"name": "r²SCAN+rVV10", "program": "our DFT code", "spin_orbit_shift_from": {"band gap": "r²SCAN+SOC in VASP"}, "in_general": "The crystal is relaxed with density functional theory in our DFT code, a plane-wave PAW code, using r²SCAN+rVV10, with spin. That is r²SCAN, a meta-GGA functional, with the nonlocal rVV10 term for dispersion forces. DFT starts from a learned potential's guess (PET-MAD or PET-OMat) where that lies near the starting structure, and from the starting structure too where the guess goes far. A few collinear magnetic orders are tried wherever a moment survives, and the relaxation keeps the starting symmetry unless such an order lowers it. All this is at 0 K, for perfectly ordered crystals, without zero-point energy, spin–orbit coupling or a Hubbard U.", "caveats": ["The edges weren't searched for, so the gap with spin–orbit coupling may be narrower.", "Holding 4f in the core leaves false steps in formation energy. Beyond La's own error against measurement, our sesquioxides in plain r²SCAN are bound too weakly by 0.4 eV for each Pr, 0.25 for Nd and 0.1 for Sm, and too strongly by up to 0.1 for Tb to Er and 0.2 for Tm.", "The steps are smaller in alloys. The energy above competing phases mostly cancels these steps. A frozen 4f shell overstates the lanthanides' contraction. In our r²SCAN tests against measured cells, insulators' volumes were typically 2% too large with Pr or Nd and 1 to 2% too small with Dy to Tm, against 0.5% too large with Y, La or Lu.", "Our PAW files hold the 4f electrons of Dy in the core, as those of a trivalent ion, so its 4f moments and levels are left out unless a method treats that shell by name."]}, "notes": ["Dy is calculated as trivalent, with its 4f electrons held in the core, so their moment and levels are left out. Its PAW file is pslibrary's, regenerated by Quantum ESPRESSO 7.5's atomic code with an added f projector that was set by agreement with VASP.", "Holding 4f in the core leaves false steps in formation energy. Beyond La's own error against measurement, our sesquioxides in plain r²SCAN are bound too weakly by 0.4 eV for each Pr, 0.25 for Nd and 0.1 for Sm, and too strongly by up to 0.1 for Tb to Er and 0.2 for Tm. Gd's and Lu's, with 4f in the valence, are 0.15 and 0.2 too weak on that scale. The steps are smaller in alloys. The energy above competing phases mostly cancels these steps. A frozen 4f shell overstates the lanthanides' contraction. In our r²SCAN tests against measured cells, insulators' volumes were typically 2% too large with Pr or Nd and 1 to 2% too small with Dy to Tm, against 0.5% too large with Y, La or Lu."], "values": {"volume_Å3_per_atom": 35.42, "density_g_per_cm3": 5.81, "band_gap_eV": 1.69, "least_direct_gap_eV": 1.69, "band_gap_with_spin_orbit_eV": 1.46, "magnetic_order_without_4f_moments": "none"}, "structure": {"cell": {"a": 4.376, "b": 16.74, "c": 11.604}, "sites": [["Cs", "4c", 0, 0.2556, 0.25], ["Dy", "4a", 0, 0, 0], ["Zn", "4c", 0, 0.5402, 0.25], ["Te", "4c", 0, 0.9419, 0.25], ["Te", "8f", 0, 0.377, 0.557]], "relaxed_in": "r²SCAN+rVV10", "starting_structure": "a measured one from the Crystallography Open Database", "before_relaxation": {"space_group": "Cmcm", "cell": {"a": 4.384, "b": 16.709, "c": 11.619}, "sites": [["Cs", "4c", 0, 0.2558, 0.25], ["Dy", "4a", 0, 0, 0], ["Zn", "4c", 0, 0.5395, 0.25], ["Te", "4c", 0, 0.9411, 0.25], ["Te", "8f", 0, 0.3773, 0.5566]]}}, "measured": ["Measured at 153 K: a = 4.384 Å, b = 16.709 Å and c = 11.619 Å (Yao et al., Inorganic Chemistry, 2004; COD 4312033). The relaxed volume is 0.1% smaller. In the measured cell, the relaxed fractional coordinates put every atom within 0.02 Å of its measured place."], "notes_on_the_results": {"notes": ["Relaxed CsDyZnTe₃: space group Cmcm, 12 atoms in the primitive cell, 35.42 Å³ per atom, 5.81 g/cm³", "Neighbours: Cs has 8 Te (2 at 3.81, 4 at 3.84 and 2 at 4.10 Å). Dy has 6 Te (2 at 3.06 and 4 at 3.08 Å) [DyTe₆ octahedron]. Zn has 4 Te (2 at 2.63 and 2 at 2.74 Å) [ZnTe₄ tetrahedron, angles 106 to 117°]. Te1 has 2 Zn at 2.74 Å (106° apart), 2 Dy at 3.06 Å and 2 Cs at 3.81 Å. Te2 has 1 Zn at 2.63 Å, 2 Dy at 3.08 Å and 3 Cs (2 at 3.84 and 1 at 4.10 Å). The shortest Dy–Zn distance is 3.70 Å.", "Formation energy: −1.309 eV per atom, from bcc Cs (space group Im-3m), hcp Dy (space group P6_3/mmc; taken without spin, though weak 5d moments would lower it by about 20 meV per atom), hcp Zn (space group P6_3/mmc) and trigonal Te (space group P3_121).", "Magnetism: no moments survive from a start with parallel spins. Dy's 4f moment is left out, since its 4f electrons are held in the core.", "Band gap (r²SCAN+rVV10): 1.69 eV, direct, at Γ. The conduction bands are as low at the zone-boundary point k = (0, 1, 0), to within 0.01 eV. Here k is in the reciprocal axes of the conventional cell.", "Band gap in VASP's r²SCAN, with spin–orbit coupling: 1.50 eV, against 1.73 eV without it. The edges weren't searched for, so the gap with it may be narrower. The same change would take the gap in our DFT code's r²SCAN+rVV10 to 1.46 eV, and leave it direct, or nearly so.", "In VASP's r²SCAN the coupling raises the formation energy by 0.013 eV per atom, which would take the value in our DFT code's r²SCAN+rVV10 to −1.296."]}, "run_times": {"this_calculation": ["Our DFT code, r²SCAN+rVV10 single point (12 atoms, 24 k-points, spin-polarised): 15 s on 4 vCPUs (AMD EPYC).", "Our DFT code, r²SCAN+rVV10 relaxation (12 atoms, 24 k-points, 6 steps): 18 s on 4 vCPUs (AMD EPYC).", "Our DFT code, r²SCAN+rVV10 relaxation (12 atoms, 120 k-points, 3 steps): 8 s on 16 vCPUs (AMD EPYC).", "Our DFT code, r²SCAN+rVV10 single point with band energies (12 atoms, 24 k-points, bands at 49 k-points): 8 s on 16 vCPUs (AMD EPYC).", "Our DFT code, r²SCAN+rVV10 single point with band energies (12 atoms, 24 k-points, bands at 8 k-points): 8 s on 4 vCPUs (AMD EPYC)."]}}